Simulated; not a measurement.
{"formula": "BaAg2In4", "space_group": "Cmmm", "property": "Bader charges", "method": {"name": "r²SCAN, with Bader's analysis of the density", "program": "our DFT code", "known_error": "In our tests on over 100 crystals, our DFT code's and VASP's mean charges of an element differed by 0.01 e in the median, and by about 0.3 e at most, in perchlorates, where our DFT code's match a calculation with all the electrons."}, "notes": ["Sites are numbered by element in the order of the structure's list, and are given only where an element's atoms differ by 0.05 e or more.", "A Bader charge is not an oxidation state: in a salt it's usually smaller, and in an alloy it also counts how the atoms share the space.", "Our own script averages the atoms' charges, and gives any maximum of the density on a bond between two like atoms of a non-metal or metalloid to those atoms.", "Electrons between the atoms, as in an electride, count as an atom's unless the density has a maximum there."], "structure": {"cell": {"a": 4.808, "b": 16.506, "c": 4.688}, "sites": [["Ba", "2a", 0, 0, 0], ["Ag", "4j", 0, 0.4167, 0.5], ["In", "4i", 0, 0.3141, 0], ["In", "4j", 0, 0.18, 0.5]], "relaxed_in": "r²SCAN", "starting_structure": "a calculated one from the Alexandria database"}, "values": {"mean_charges_e": {"Ba": 1.3, "Ag": -0.57, "In": -0.04}, "charges_of_unlike_sites_e": {"In1": -0.06, "In2": -0.01}, "mean_basin_volumes_Å3": {"Ba": 28.8, "Ag": 26.2, "In": 26.2}}, "ground_state": {"method": "r²SCAN", "program": "our DFT code", "energy_above_hull_meV_per_atom": 92, "magnetic_order": "none"}, "run_times": {"this_property": ["Our DFT code, r²SCAN single point with Bader charges (7 atoms, 480 k-points): 35 s on 4 vCPUs (Intel Xeon)."]}}